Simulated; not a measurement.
{"formula": "TiTaSi2As2", "space_group": "P4mm", "property": "Bader charges", "method": {"name": "r²SCAN, with Bader's analysis of the density", "program": "our DFT code", "known_error": "In our tests on over 100 crystals, our DFT code's and VASP's mean charges of an element differed by 0.01 e in the median, and by about 0.3 e at most, in perchlorates, where our DFT code's match a calculation with all the electrons."}, "notes": ["A Bader charge is not an oxidation state: in a salt it's usually smaller, and in an alloy it also counts how the atoms share the space.", "Our own script averages the atoms' charges, and gives any maximum of the density on a bond between two like atoms of a non-metal or metalloid to those atoms.", "Electrons between the atoms, as in an electride, count as an atom's unless the density has a maximum there.", "The values leave out spin–orbit coupling."], "values": {"mean_charges_e": {"Ti": 1.39, "Ta": 1.28, "Si": -0.49, "As": -0.85}, "mean_basin_volumes_Å3": {"Ti": 9.8, "Ta": 13.8, "Si": 15.8, "As": 20.0}}, "structure": {"cell": {"a": 3.48, "c": 7.857}, "sites": [["Ti", "1a", 0, 0, 0], ["Ta", "1b", 0.5, 0.5, 0.4848], ["Si", "2c", 0.5, 0, 0.7439], ["As", "1a", 0, 0, 0.3481], ["As", "1b", 0.5, 0.5, 0.1238]], "relaxed_in": "r²SCAN", "starting_structure": "a calculated one from the Open Quantum Materials Database"}, "ground_state": {"method": "r²SCAN", "program": "our DFT code", "energy_above_hull_meV_per_atom": 11, "magnetic_order": "none"}, "run_times": {"this_property": ["Our DFT code, r²SCAN single point with Bader charges (6 atoms, 968 k-points): 24 s on 4 vCPUs (AMD EPYC)."]}}